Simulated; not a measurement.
{"formula": "FrGeAt3", "space_group": "R3m", "property": "electric field gradients and quadrupole couplings", "method": {"name": "r²SCAN+rVV10", "program": "dft", "known_error": "In our tests on 74 crystals, 83 quadrupole couplings of various elements lay typically 10% from the measured ones, and within 25% four times in five, though small ones can be far off."}, "notes": ["The gradients are for atoms at rest. Vzz is the tensor's principal value of largest size. A coupling is the size of eQVzz/h, for the isotope's tabulated quadrupole moment Q (Stone, IAEA, INDC(NDS)-0833, 2021).", "Spin–orbit coupling is left out, which can move the gradients at and beside At. In our tests it moved some heavy elements' by next to nothing, and Bi's in Bi₂Se₃ by over half.", "We haven't compared a gradient at Fr and At with measurement, so the known error doesn't cover it.", "The remaining notes are on the crystal's structure and ground state.", "Nearly all the compounds of At and Fr from which the hull is built are copies of like elements' compounds, so a missing competing phase is likelier than usual.", "Spin–orbit coupling, left out unless a result names it, is strong in At. In our r²SCAN tests it raised four astatides' formation energies by 0.2 eV per At atom, lowered KAtF₄'s by as much, and narrowed the astatides' gaps by up to 0.9 eV.", "The ground state's two gaps alone don't show whether spin–orbit coupling has inverted the bands.", "With spin–orbit coupling a gap in r²SCAN+rVV10 is usually too narrow, unless the bands are inverted, so it needn't be nearer the real one than the gap without."], "caution": "The crystal's structure or ground state is in some doubt; see the notes after the results.", "values": {"sites": {"Fr": {"Vzz_1e21_V_per_m2": 2.34, "asymmetry": 0.0}, "Ge": {"Vzz_1e21_V_per_m2": -1.2, "asymmetry": 0.0, "Vzz_axis": "along c", "isotope": "73Ge", "quadrupole_coupling_size_MHz": 5.68, "highest_NQR_line_MHz": 0.947}, "At": {"Vzz_1e21_V_per_m2": 108, "asymmetry": 0.04}}}, "structure": {"cell": {"a": 8.539, "c": 10.837}, "sites": [["Fr", "3a", 0, 0, 0], ["Ge", "3a", 0, 0, 0.4598], ["At", "9b", 0.1678, 0.8322, 0.3323]], "relaxed_in": "r²SCAN+rVV10", "starting_structure": "a guess, made by putting other elements into another crystal's structure, with its cell estimated from like compounds, by learned potentials and a fit to DFT's volumes"}, "ground_state": {"method": "r²SCAN+rVV10", "program": "dft", "energy_above_hull_meV_per_atom": 0, "magnetic_order": "none"}, "notes_on_the_results": {"notes": ["By Löwdin's projections, Ge's p orbital along the axis of Vzz holds 0.74 electrons, and the two across it 0.69 each on average. These counts move charge from anions to cations, so they compare only between sites with like neighbours, and to about 0.03 electron. In our tests an imbalance of under 0.2 electron followed the gradient poorly.", "The remaining notes are on the crystal's structure and ground state.", "At its size, the gap in r²SCAN+rVV10 is typically 20 to 40% too narrow, by our tests, and can be under half the real one."]}, "run_times": {"this_property": ["r²SCAN+rVV10 single point with electric field gradients (5 atoms, 196 k-points): 52 s on 4 vCPUs (Intel Xeon).", "r²SCAN+rVV10 single point (5 atoms, 196 k-points): 74 s on 4 vCPUs (Intel Xeon).", "Together these used 8.4 vCPU-minutes."]}}